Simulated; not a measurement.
{"series": "Capture at the levels of Mg_Si–Mg_Si in β-Si₃N₄", "what_changes": "the charge", "about": "These values are gathered from the members' own records, and the series may have further members that aren't given here. A pair of members is compared in the methods that have both. The methods disagree on it if two put it in opposite orders, each by more than any stated margin, and it's otherwise too close to tell if one is within that margin. Signs are counted likewise. A percentage is null where the mean size is within the margin. Agreement between methods doesn't show that they're right.", "quantities": [{"quantity": "the level above the valence band, in eV", "methods_and_checks": ["DFT, in supercells of 120 to 224 sites, with the screened hybrid HSE06, r²SCAN with 1/ε∞ of exact exchange (DD-r²SCAN), the middle-range hybrid HISS and plain r²SCAN. Each has its own band edges and its own curves, along the line between the two charges' minima. A small v is a vacancy. HSE06's levels passed their lab check, missing 55 measured ones, mostly in Si, Ge and GaN, by 0.13 eV on average (10% of the gap), while HISS's and r²SCAN's failed it. HSE06's differences within a host missed by 0.14 eV, nearly their own mean size, its only three in oxides were about 0.4 eV too shallow, and no gate oxide or silicon nitride was checked."], "members": [{"member": "(+1/0)", "note": "Its own record has further notes. In Mg_Si–Mg_Si(+1), Mg has left its site. In Mg_Si–Mg_Si(0), Mg has left its site.", "HSE06": 0.06, "DD-r²SCAN": 0.59, "HISS": 0.46}, {"member": "(0/-1)", "note": "Its own record has further notes. In Mg_Si–Mg_Si(0), Mg has left its site. In Mg_Si–Mg_Si(-1), Mg has left its site.", "HSE06": 1.12, "DD-r²SCAN": 1.65, "HISS": 1.5, "r²SCAN": 0.61}, {"member": "(-2/-3)", "note": "Its own record has further notes.", "HSE06": 2.3, "HISS": 2.57, "r²SCAN": 1.47}]}, {"quantity": "the mean of the two charges' relaxation energies, in eV", "methods_and_checks": ["DFT, in supercells of 120 to 224 sites, with the screened hybrid HSE06, r²SCAN with 1/ε∞ of exact exchange (DD-r²SCAN), the middle-range hybrid HISS and plain r²SCAN. Each has its own band edges and its own curves, along the line between the two charges' minima. A small v is a vacancy. These missed their lab check: 20 in HSE06, mostly in GaN, were too large by 0.17 eV on average (53% of their mean), as an offset and not a factor, though changes within a host were good to 28%."], "members": [{"member": "(+1/0)", "note": "Its own record has further notes. In Mg_Si–Mg_Si(+1), Mg has left its site. In Mg_Si–Mg_Si(0), Mg has left its site. HSE06's, DD-r²SCAN's and HISS's rest on an extended curve.", "HSE06": 0.74, "DD-r²SCAN": 0.94, "HISS": 0.98}, {"member": "(0/-1)", "note": "Its own record has further notes. In Mg_Si–Mg_Si(0), Mg has left its site. In Mg_Si–Mg_Si(-1), Mg has left its site. HSE06's and r²SCAN's rest on an extended curve.", "HSE06": 1.14, "DD-r²SCAN": 1.24, "HISS": 1.33, "r²SCAN": 0.96}, {"member": "(-2/-3)", "note": "Its own record has further notes.", "HSE06": 2.79, "HISS": 3.25, "r²SCAN": 2.36}]}, {"quantity": "the classical barrier to capturing an electron, in eV, where the level is in the gap and the curves give one under 2.5", "methods_and_checks": ["DFT, in supercells of 120 to 224 sites, with the screened hybrid HSE06, r²SCAN with 1/ε∞ of exact exchange (DD-r²SCAN), the middle-range hybrid HISS and plain r²SCAN. Each has its own band edges and its own curves, along the line between the two charges' minima. A small v is a vacancy. These missed their lab check: half of 16 in HSE06 were 0.12 to 2.3 eV where the measured activation energy is under 0.09, so a high one doesn't show that the real capture is slow."], "members": [{"member": "(+1/0)", "note": "Its own record has further notes. In Mg_Si–Mg_Si(+1), Mg has left its site. In Mg_Si–Mg_Si(0), Mg has left its site. HSE06's is over 2.5."}, {"member": "(0/-1)", "note": "Its own record has further notes. In Mg_Si–Mg_Si(0), Mg has left its site. In Mg_Si–Mg_Si(-1), Mg has left its site. HSE06's and HISS's rest on an extended curve."}, {"member": "(-2/-3)", "note": "Its own record has further notes. In DD-r²SCAN the carrier moves to other atoms on the way to the conduction band, and the curves follow it.", "HSE06": 0.01, "DD-r²SCAN": 0.03, "HISS": 0.01, "r²SCAN": 0.0}]}, {"quantity": "the classical barrier to capturing a hole, in eV, where the level is in the gap and the curves give one under 2.5", "methods_and_checks": ["DFT, in supercells of 120 to 224 sites, with the screened hybrid HSE06, r²SCAN with 1/ε∞ of exact exchange (DD-r²SCAN), the middle-range hybrid HISS and plain r²SCAN. Each has its own band edges and its own curves, along the line between the two charges' minima. A small v is a vacancy. These missed their lab check: half of 16 in HSE06 were 0.12 to 2.3 eV where the measured activation energy is under 0.09, so a high one doesn't show that the real capture is slow."], "members": [{"member": "(+1/0)", "note": "Its own record has further notes. In Mg_Si–Mg_Si(+1), Mg has left its site. In Mg_Si–Mg_Si(0), Mg has left its site. HSE06's, DD-r²SCAN's and HISS's rest on an extended curve.", "DD-r²SCAN": 0.02, "HISS": 0.06}, {"member": "(0/-1)", "note": "Its own record has further notes. In Mg_Si–Mg_Si(0), Mg has left its site. In Mg_Si–Mg_Si(-1), Mg has left its site. HSE06's, DD-r²SCAN's, HISS's and r²SCAN's rest on an extended curve.", "HSE06": 0.0, "DD-r²SCAN": 0.08, "HISS": 0.02, "r²SCAN": 0.02}, {"member": "(-2/-3)", "note": "Its own record has further notes. HSE06's is not found, as the level stops moving."}]}]}